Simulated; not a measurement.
{"formula": "Cu7Zn4Al", "space_group": "P-1", "property": "plasma frequency and Fermi velocity", "method": {"name": "r²SCAN", "program": "The DFT code and BoltzTraP2 26.3.1", "known_error": "In our tests on 28 metals, its plasma frequencies missed the measured ones by 13% in the median and were mostly too high, most of all in the magnets Fe and FeSn, at 1.7 and 2.6 times the measured."}, "notes": ["BoltzTraP2 interpolated the bands from 5322 irreducible k-points. The sums over the Fermi surface are at 300 K, without spin–orbit coupling. The plasma frequency is Drude's, unscreened. All electrons are taken to have one mean free path λ, which isn't calculated. Correlations that make electrons heavier are left out."], "structure": {"cell": {"a": 4.558, "b": 5.107, "c": 6.515, "alpha": 92.64, "beta": 102.21, "gamma": 88.68}, "sites": [["Cu", "1a", 0, 0, 0], ["Cu", "2i", 0.21, 0.5091, 0.6652], ["Cu", "2i", 0.285, 0.7456, 0.331], ["Cu", "2i", 0.5018, 0.2524, 1.0002], ["Zn", "2i", 0.2159, 1.0125, 0.6746], ["Zn", "2i", 0.2942, 0.2491, 0.3355], ["Al", "1c", 0, 0.5, 0]], "relaxed_in": "r²SCAN", "starting_structure": "a calculated one from the Alexandria database"}, "values": {"plasma_frequency_eV": 7.45, "rms_fermi_velocity_1e5_m_per_s": 10.1, "resistivity_times_mean_free_path_1e-16_ohm_m2": 9.51, "lowest_plasma_frequency_eV": 6.94, "highest_plasma_frequency_eV": 8.09, "resistivity_times_mean_free_path_along_best_axis_1e-16_ohm_m2": 8.51, "resistivity_times_mean_free_path_along_worst_axis_1e-16_ohm_m2": 10.4}, "ground_state": {"method": "r²SCAN", "program": "dft", "energy_above_hull_meV_per_atom": 20, "magnetic_order": "none"}, "notes_on_the_results": {"notes": ["The plasma frequency is 8.09 eV at 10° from [10−1], 7.28 at 18° from b and 6.94 at 24° from [101], with a root mean square of 7.45. On their own k-mesh, these sums have 0.26 states per eV and atom at the Fermi level.", "The resistivity times λ is 8.51 × 10⁻¹⁶ Ω m² at 11° from [10−1], 9.85 at 26° from [111] and 10.4 at 11° from [1−11], with a harmonic mean of 9.51."]}, "run_times": {"this_property": ["r²SCAN single point with band energies, 14 runs (12 atoms, 320 k-points): from 17 s (bands at 641 k-points) to 36 s (bands at 887 k-points) on 16 vCPUs (AMD EPYC), summing to 6.9 min.", "BoltzTraP2, band interpolation and Boltzmann transport, 3 runs (12 atoms, 8 bands): from 18 s (244 irreducible k-points) to 40 s (1,924 irreducible k-points) on 4 vCPUs (AMD EPYC), summing to 79 s.", "BoltzTraP2, band interpolation and Boltzmann transport (12 atoms, 8 bands, 5,322 irreducible k-points): 70 s on 32 vCPUs (AMD EPYC).", "Together these used 2.5 vCPU-hours."]}}